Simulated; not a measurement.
{"conductor": "Mo (bcc)", "boundary": "Σ7 (321)[-111] symmetric tilt boundary", "disorientation_deg": 38.2, "guest": "Ru", "series": ["The resistance that guests add to the Σ7 (321)[-111] symmetric tilt boundary of Mo (bcc)", "The resistance that Ru adds to conductors' grain boundaries"], "method": "Landauer transmission at zero bias between two semi-infinite perfect crystals, from plane-wave PAW DFT in our DFT code, in r²SCAN, PBEsol and LAK (the meta-GGA of Lebeda, Aschebrock and Kümmel), all on one structure. The junction's potential comes from a slab of 59 atoms, with about 15 Å or more of each crystal, k-points that span 38 Å or more, a Gaussian smearing of 0.1 eV and no search for lower electronic states. Each crystal's potential comes from a bulk run of its own. The plane waves fade out smoothly around 450 eV in r²SCAN, 360 eV in PBEsol and 570 eV in LAK. The conductance per area, G, is averaged over the electrons' energies at 300 K, with the atoms at rest, and is summed over 1,562 inequivalent k-points in r²SCAN, which the program refined. With G₁ and G₂ the perfect crystals' ballistic conductances, the specific resistance is 1/G − (1/G₁ + 1/G₂)/2, a formula that takes the arriving electrons' directions to be randomised. 1 fΩ m² is 10⁻¹⁵ Ω m². Those sizes and methods are of the cell with 5.38 guests per nm². The clean boundary has the same cutoffs, in its own repeat.", "structure_found_by": "The clean boundary is flat, ordered and at 0 K. 2,444 trials on interatomic potentials, ranked by the learned potential PET-MAD, proposed its forms. r²SCAN relaxed the best in a periodic bicrystal, whose boundaries are about 13 Å apart, and this is the lowest that ended soundly, or the simplest that ties with it. It was then set between two perfect crystals at r²SCAN's lattice, which were held at the offset of that bicrystal's grains, and r²SCAN relaxed the 20 Å between them again, in a slab with about 7 Å or more of each. At 1.08 guests per nm², a learned potential proposed the guest's sites, r²SCAN relaxed 6 of them, and the lowest sound one was taken. Each denser cell starts from that site in a smaller repeat, with no new search, so it needn't be the lowest form at its coverage, and whether it would form wasn't calculated. Every cell was relaxed as a bicrystal with guests at one of its two boundaries, whose grains could part and slide, and then between perfect crystals as the clean one was. The guests are an ordered array, and not a random one. The dilute guest had no moment over 0.1 μB, so no cell has spin.", "tests": "On 15 ordered grain boundaries in 11 conductors, 25 Å of each crystal in the slab changed the resistance by at most 0.5%. Relaxing a region about 10 Å thicker around each of those boundaries changed its resistance by at most 2%. As a second code, SIESTA with TBtrans repeated 200 of our smaller ordered boundaries in PBEsol, on the same structures and by the same formula. Of those, 95 had a guest, and 183 were drawn at random. It gave no result on 2 more. Our DFT code's whole resistance differed from SIESTA's by a median 1.3%, and by at most 20%. In seven null tests, in which the guest was the host's own atom in a shaken supercell, the resistance came within 1.5% of the clean boundary's, and our margin for a real change is twice that. Without the refined run, what the guests add in the main method moved by a median 0.2% of the clean boundary's resistance, and by at most 3%, in 51 cells of 19 cases. A null test at copper's coherent twin was then 3.6% off, so without that run the margin is 7% at a boundary that reflects under a tenth.", "lab_check": "We found no usable measurement of what a known amount of an impurity adds to a boundary's resistance. On elemental metals' clean boundaries this method missed its lab check, as in earlier studies, since real polycrystals resisted up to several times as much.", "the_dilute_site": {"about": "In r²SCAN, PBEsol and RPBE, on r²SCAN's structures, scaled to each method's lattice, at a fixed length and at 0 K. A negative energy favours the boundary over the guest's lowest site in the bulk. In 20 tests, twice the area moved such an energy by about 0.04 eV on average (3 to 6% of the mean size), and by 0.2 eV at most. The lab check above isn't of these energies.", "sort": "in place of Mo", "distance_from_the_boundary's_plane_A": 0.57, "segregation_energy_eV": {"r²SCAN": -0.98, "PBEsol": -0.93, "RPBE": -0.9}}, "by_coverage": [{"guests_per_nm2": 1.08, "guests'_spacing_along_their_rows_and_between_those_A": [9.3, 9.9], "doubts": ["Some of these results are doubtful; see the notes after them."], "results": {"r²SCAN": {"specific_resistance_fOhm_m2": 0.782, "conductance_per_fOhm_m2": 0.6168, "perfect_crystal's_ballistic_conductance_per_fOhm_m2": 1.19, "percent_of_channels_reflected": 48.2, "program's_estimate_of_the_k_sum's_error_in_the_conductance_percent": 0.8}, "PBEsol": {"specific_resistance_fOhm_m2": 0.752, "conductance_per_fOhm_m2": 0.6396, "perfect_crystal's_ballistic_conductance_per_fOhm_m2": 1.23, "percent_of_channels_reflected": 48.1, "program's_estimate_of_the_k_sum's_error_in_the_conductance_percent": 0.8}, "LAK": {"specific_resistance_fOhm_m2": 0.816, "conductance_per_fOhm_m2": 0.5922, "perfect_crystal's_ballistic_conductance_per_fOhm_m2": 1.15, "percent_of_channels_reflected": 48.3, "program's_estimate_of_the_k_sum's_error_in_the_conductance_percent": 0.8}}, "clean_boundary's_specific_resistance_fOhm_m2": {"r²SCAN": 0.767, "PBEsol": 0.739, "LAK": 0.802}, "added_resistance_fOhm_m2": {"r²SCAN": 0.015, "PBEsol": 0.014, "LAK": 0.014}, "added_as_percent_of_the_clean": {"r²SCAN": 2, "PBEsol": 2, "LAK": 2}, "agreement": "The change is within our margin of 3% in every method.", "in_r²SCAN": {"guest's_neighbours_within_1.25_times_its_shortest_bonds_A": {"Mo": [2.49, 2.52, 2.61, 2.7, 2.74, 2.75, 2.76, 2.96, 2.98, 2.99, 3.03, 3.06]}, "widening_over_the_clean_boundary_A": -0.04, "grains'_slide_from_the_start_A": 0.21, "largest_change_in_a_distance_under_3.5_A_from_the_start_A": 0.2, "guest's_Bader_charge_e": -0.95}, "notes_on_the_results": {"doubts": ["In r²SCAN and PBEsol and LAK this cell or the clean one lacks the second, refined self-consistent run, so their difference is less sure.", "In the transmission's longer slab r²SCAN leaves a force of 0.12 eV/Å on a relaxed atom."]}}, {"guests_per_nm2": 2.69, "guests'_spacing_along_their_rows_and_between_those_A": [5.5, 6.8], "doubts": ["Some of these results are doubtful; see the notes after them."], "results": {"r²SCAN": {"specific_resistance_fOhm_m2": 0.83, "conductance_per_fOhm_m2": 0.5988, "perfect_crystal's_ballistic_conductance_per_fOhm_m2": 1.19, "percent_of_channels_reflected": 49.7, "program's_estimate_of_the_k_sum's_error_in_the_conductance_percent": 0.7}, "PBEsol": {"specific_resistance_fOhm_m2": 0.801, "conductance_per_fOhm_m2": 0.62, "perfect_crystal's_ballistic_conductance_per_fOhm_m2": 1.23, "percent_of_channels_reflected": 49.7, "program's_estimate_of_the_k_sum's_error_in_the_conductance_percent": 0.7}, "LAK": {"specific_resistance_fOhm_m2": 0.863, "conductance_per_fOhm_m2": 0.5758, "perfect_crystal's_ballistic_conductance_per_fOhm_m2": 1.14, "percent_of_channels_reflected": 49.7, "program's_estimate_of_the_k_sum's_error_in_the_conductance_percent": 0.7}}, "clean_boundary's_specific_resistance_fOhm_m2": {"r²SCAN": 0.767, "PBEsol": 0.739, "LAK": 0.802}, "added_resistance_fOhm_m2": {"r²SCAN": 0.063, "PBEsol": 0.062, "LAK": 0.061}, "added_as_percent_of_the_clean": {"r²SCAN": 8, "PBEsol": 8, "LAK": 8}, "agreement": "All 3 methods with a value have it raise the resistance, by 8%.", "in_r²SCAN": {"guest's_neighbours_within_1.25_times_its_shortest_bonds_A": {"Mo": [2.48, 2.48, 2.64, 2.67, 2.73, 2.73, 2.76, 2.97, 2.98, 2.99, 3.0, 3.03]}, "widening_over_the_clean_boundary_A": -0.09, "grains'_slide_from_the_start_A": 0.47, "largest_change_in_a_distance_under_3.5_A_from_the_start_A": 0.65, "guest's_Bader_charge_e": -0.96}, "notes_on_the_results": {"doubts": ["From its start at the searched site the grains slid by 0.5 Å, and neighbours' distances changed by up to 0.7 Å. So the boundary has changed its form, and the added resistance includes that.", "In r²SCAN and PBEsol and LAK this cell or the clean one lacks the second, refined self-consistent run, so their difference is less sure.", "In the transmission's longer slab r²SCAN leaves a force of 0.11 eV/Å on a relaxed atom."]}}, {"guests_per_nm2": 5.38, "guests'_spacing_along_their_rows_and_between_those_A": [2.7, 6.8], "doubts": ["Some of these results are doubtful; see the notes after them."], "results": {"r²SCAN": {"specific_resistance_fOhm_m2": 0.895, "conductance_per_fOhm_m2": 0.5767, "perfect_crystal's_ballistic_conductance_per_fOhm_m2": 1.19, "percent_of_channels_reflected": 51.6, "program's_estimate_of_the_k_sum's_error_in_the_conductance_percent": 0.7}, "PBEsol": {"specific_resistance_fOhm_m2": 0.865, "conductance_per_fOhm_m2": 0.5963, "perfect_crystal's_ballistic_conductance_per_fOhm_m2": 1.23, "percent_of_channels_reflected": 51.6, "program's_estimate_of_the_k_sum's_error_in_the_conductance_percent": 0.7}, "LAK": {"specific_resistance_fOhm_m2": 0.932, "conductance_per_fOhm_m2": 0.5543, "perfect_crystal's_ballistic_conductance_per_fOhm_m2": 1.15, "percent_of_channels_reflected": 51.7, "program's_estimate_of_the_k_sum's_error_in_the_conductance_percent": 0.7}}, "clean_boundary's_specific_resistance_fOhm_m2": {"r²SCAN": 0.767, "PBEsol": 0.739, "LAK": 0.802}, "added_resistance_fOhm_m2": {"r²SCAN": 0.128, "PBEsol": 0.126, "LAK": 0.13}, "added_as_percent_of_the_clean": {"r²SCAN": 17, "PBEsol": 17, "LAK": 16}, "agreement": "All 3 methods with a value have it raise the resistance, by 16% to 17%.", "in_r²SCAN": {"guest's_neighbours_within_1.25_times_its_shortest_bonds_A": {"Mo": [2.47, 2.47, 2.63, 2.64, 2.73, 2.88, 2.89, 2.95, 2.96, 2.98], "Ru": [2.73, 2.73]}, "widening_over_the_clean_boundary_A": -0.17, "grains'_slide_from_the_start_A": 0.41, "largest_change_in_a_distance_under_3.5_A_from_the_start_A": 0.35, "guest's_Bader_charge_e": -0.82}, "notes_on_the_results": {"doubts": ["From its start at the searched site the grains slid by 0.4 Å, and neighbours' distances changed by up to 0.3 Å. So the boundary has changed its form, and the added resistance includes that.", "In r²SCAN and PBEsol and LAK this cell or the clean one lacks the second, refined self-consistent run, so their difference is less sure.", "In the transmission's longer slab r²SCAN leaves a force of 0.11 eV/Å on a relaxed atom."]}}], "the_boundary": {"about": "In r²SCAN, for the clean boundary in the periodic bicrystal. A bond joins atoms within 3.8 Å. An atom is disturbed if its neighbours lie, as a root mean square, over a tenth of the shortest bond from their places in either grain.", "lattice_constants_A": [3.151, 3.151, 3.151], "energy_J_m2": 1.988, "excess_volume_A3_per_A2": 0.24, "repeat's_area_A2": 18.6, "the_boundary's_plane_is": "no mirror or glide plane", "disturbed_atoms_per_nm2": 32.3, "net_bonds_missing_per_nm2": 10.8, "shortest_distances_A": {"bicrystal": {"Mo–Mo": 2.5}, "bulk": {"Mo–Mo": 2.73}}}, "structure_at_5.38_guests_per_nm2": {"guest's_place_among_the_atoms_between_counted_from_0": 12, "repeat_in_the_plane_A": [[2.7287, 0.0, 0.0], [-0.9096, 6.8065, 0.0]], "lower_crystal": {"fills_the_heights_below_A": 3.265, "vectors_A": [[2.7287, 0.0, 0.0], [-0.9096, 6.8065, 0.0], [-0.9096, 2.4309, 0.8421]], "atoms_A": [["Mo", -0.024, 4.527, 6.212]]}, "atoms_between_A": [["Mo", 1.798, 4.035, 3.688], ["Mo", 0.881, 6.469, 4.523], ["Mo", 0.879, 2.092, 5.367], ["Mo", -0.029, 4.521, 6.209], ["Mo", 2.699, 0.155, 7.051], ["Mo", 1.79, 2.585, 7.904], ["Mo", 0.869, 5.009, 8.721], ["Mo", 0.9, 0.647, 9.566], ["Mo", -0.024, 3.092, 10.477], ["Mo", 1.738, 5.453, 11.191], ["Mo", 1.91, 1.174, 12.068], ["Mo", 1.069, 3.467, 13.411], ["Ru", -0.039, 5.965, 13.412], ["Mo", 1.896, 1.181, 14.75], ["Mo", 1.725, 5.457, 15.629], ["Mo", -0.041, 3.099, 16.343], ["Mo", 0.884, 0.654, 17.255], ["Mo", 0.852, 5.019, 18.104], ["Mo", 1.77, 2.59, 18.915], ["Mo", 2.676, 0.163, 19.772], ["Mo", -0.046, 4.53, 20.611], ["Mo", 0.859, 2.109, 21.457], ["Mo", 0.865, 6.479, 22.288]], "upper_crystal": {"fills_the_heights_above_A": 22.715, "vectors_A": [[-2.7287, 0.0, 0.0], [0.9096, -6.8065, 0.0], [0.9096, -2.4309, 0.8421]], "atoms_A": [["Mo", 1.77, 2.594, 18.926]]}}, "run_times": ["r²SCAN relaxation between two leads, in our DFT code, 2 runs (39 atoms): 66 to 87 s each on 16 vCPUs (AMD EPYC).", "r²SCAN relaxation of a bicrystal and its third vector, in our DFT code, 2 runs (150 atoms): 181 to 272 s each on 32 vCPUs (AMD EPYC).", "r²SCAN relaxation between two leads, in our DFT code, 2 runs (78 to 195 atoms): 114 to 440 s each on 32 vCPUs (AMD EPYC).", "r²SCAN transmission in our DFT code (295 atoms): 567 s on one H100.", "PBEsol transmission in our DFT code (295 atoms): 553 s on one H100.", "LAK transmission in our DFT code (295 atoms): 832 s on one H100.", "r²SCAN transmission in our DFT code, 2 runs (59 atoms): 2,226 to 9,273 s each on 16 vCPUs (Intel Xeon).", "PBEsol transmission in our DFT code, 2 runs (59 atoms): 1,441 to 8,385 s each on 16 vCPUs (Intel Xeon, Intel Xeon 6975P-C).", "LAK transmission in our DFT code, 2 runs (59 atoms): 1,731 to 2,984 s each on 16 vCPUs (AMD EPYC, AMD EPYC 9755).", "r²SCAN relaxation of a bicrystal and its third vector, in our DFT code, 4 runs (30 to 60 atoms): 48 to 139 s each on 16 vCPUs (AMD EPYC).", "r²SCAN transmission in our DFT code (118 atoms): 1,789 s on 32 vCPUs (AMD EPYC).", "PBEsol transmission in our DFT code (118 atoms): 1,319 s on 32 vCPUs (AMD EPYC).", "LAK transmission in our DFT code (118 atoms): 2,112 s on 32 vCPUs (AMD EPYC)."]}